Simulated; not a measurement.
{"formula": "C17H15BrN2O3", "space_group": "P-1", "property": "effective masses", "method": {"name": "r²SCAN+rVV10 without spin–orbit coupling or phonons, as the bare bands' conductivity masses, averaged over each edge's carriers at 300 K", "program": "The DFT code and BoltzTraP2 26.3.1"}, "notes": ["A carrier's mass is the harmonic mean over directions.", "The distance to the next band is the least at one k-point, among the states within 0.1 eV of the edge.", "A density-of-states mass gives the effective density of states at 300 K, and can lie under the conductivity mass where a band isn't parabolic.", "Values are capped at 50 mₑ. A heavier mass is only rough, and the interpolation's noise can make it far too light.", "Coordinates of k are in the reciprocal axes of the conventional cell.", "The remaining notes are on the crystal's structure and ground state.", "In a crystal of molecules, the gap in r²SCAN+rVV10 was typically 35 to 45% narrower than by G₀W₀ in our tests."], "values": {"electron_mass_mₑ": 9.2, "electron_masses_by_direction_mₑ": {"at 15° from [1−10]": 4.5, "at 8° from [10−1]": 11, "at 20° from [111]": "over 50"}, "electron_density_of_states_mass_mₑ": 8.2, "effective_density_of_conduction_states_at_300_K_per_cm3": 5.9e+20, "conduction_bottom_at": "near k = (0.3, 0.24, 0.25)", "distance_to_the_next_conduction_band_eV": 0.04, "hole_mass_mₑ": 6.1, "hole_masses_by_direction_mₑ": {"along [1−1−1]": 2.2, "at 16° from [11−1]": 49, "at 27° from [101]": "over 50"}, "hole_density_of_states_mass_mₑ": 8.7, "effective_density_of_valence_states_at_300_K_per_cm3": 6.4e+20, "valence_top_at": "zone-boundary point k = (0, 0.5, −0.5)", "distance_to_the_next_valence_band_eV": 0.01}, "structure": {"cell": {"a": 7.713, "b": 9.487, "c": 11.29, "alpha": 87.8, "beta": 79.83, "gamma": 71.97}, "sites": [["C", "2i", 0.0096, 0.2255, 0.3989], ["C", "2i", 0.0291, 0.6209, 0.597], ["C", "2i", 0.0464, 0.9164, 0.264], ["C", "2i", 0.0573, 0.4528, 0.3143], ["C", "2i", 0.1375, 0.146, 0.3048], ["C", "2i", 0.1703, 0.7701, 0.8694], ["C", "2i", 0.1871, 0.3712, 0.2203], ["C", "2i", 0.1992, 0.087, 0.8439], ["C", "2i", 0.2041, 0.9824, 0.2741], ["C", "2i", 0.2271, 0.2188, 0.2159], ["C", "2i", 0.3268, 0.9799, 0.1492], ["C", "2i", 0.3233, 0.8857, 0.3597], ["C", "2i", 0.3266, 0.9374, 0.4727], ["C", "2i", 0.4251, 0.7392, 0.3254], ["C", "2i", 0.4298, 0.8437, 0.5505], ["C", "2i", 0.4677, 0.3008, 0.4843], ["C", "2i", 0.4703, 0.3527, 0.5976], ["H", "2i", 0.0257, 0.5723, 0.3179], ["H", "2i", 0.0605, 0.8282, 0.531], ["H", "2i", 0.128, 0.5578, 0.5229], ["H", "2i", 0.1139, 0.6931, 0.9254], ["H", "2i", 0.1222, 0.1932, 0.8896], ["H", "2i", 0.2004, 0.7352, 0.775], ["H", "2i", 0.2902, 0.1069, 0.7639], ["H", "2i", 0.2493, 0.0502, 0.5016], ["H", "2i", 0.2948, 0.7756, 0.9], ["H", "2i", 0.2797, 0.0136, 0.9043], ["H", "2i", 0.3863, 0.3725, 0.4237], ["H", "2i", 0.3911, 0.4655, 0.6259], ["H", "2i", 0.4226, 0.1406, 0.0517], ["H", "2i", 0.4219, 0.6975, 0.2381], ["H", "2i", 0.4313, 0.8856, 0.6382], ["O", "2i", 0.0274, 0.9104, 0.8879], ["O", "2i", 0.0273, 0.8078, 0.3201], ["O", "2i", 0.4002, 0.8722, 0.0813], ["N", "2i", 0.0739, 0.015, 0.8094], ["N", "2i", 0.3436, 0.1176, 0.1287], ["Br", "2i", 0.3063, 0.4676, 0.0962]], "relaxed_in": "r²SCAN+rVV10", "starting_structure": "a measured one from the Crystallography Open Database"}, "ground_state": {"method": "r²SCAN+rVV10", "program": "dft", "energy_above_hull_meV_per_atom": 284, "magnetic_order": "none"}, "notes_on_the_results": {"notes": ["Electrons, whose edge lies at a point near k = (0.3, 0.24, 0.25): 4.52 mₑ at 15° from [1−10], 11.1 at 8° from [10−1] and 61 at 20° from [111], with a harmonic mean of 9.17. Their density-of-states mass, with all bands and valleys, is 8.19 mₑ. At the edge's own wavevector, the next band lies 0.16 eV higher. Among the states within 0.1 eV of the edge, that vertical distance falls to about 0.04 eV.", "Holes, whose edge lies at the zone-boundary point k = (0, 0.5, −0.5): 2.16 mₑ along [1−1−1], 48.7 at 16° from [11−1] and 190 at 27° from [101], with a harmonic mean of 6.14. Their density-of-states mass, with all bands and valleys, is 8.66 mₑ. At the edge's own wavevector, the next band lies 0.20 eV lower. Among the states within 0.1 eV of the edge, that vertical distance falls to about 0.01 eV.", "The remaining notes are on the crystal's structure and ground state.", "Its volume ends 5% smaller than in the measured structure from which it began. The calculation leaves out thermal and zero-point expansion."], "on_the_method": {"known_error": "We have no test on crystals of molecules or on bands as narrow as its electrons' and holes', whose masses depend strongly on the functional, and whose real carriers often hop as small polarons."}}, "run_times": {"this_property": ["r²SCAN+rVV10 single point with band energies, 6 runs (76 atoms, 12 k-points): from 13 s (bands at 1 k-point) to 2.4 min (bands at 320 k-points) on 16 vCPUs, summing to 8.2 min.", "BoltzTraP2, band interpolation and Boltzmann transport (76 atoms, 9 bands, 563 irreducible k-points): 5 s on 4 vCPUs (AMD EPYC).", "Together these used 2.2 vCPU-hours."]}}